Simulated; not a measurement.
{"material": "A free film of monoclinic (P2₁/c) Hf0.5Zr0.5O2 with (110) faces, 8 layers of cations thick, at its crystal's own lattice, with 1 × (O replaced by 2 Cl) on each face of the cell", "series": ["A free film of monoclinic (P2₁/c) Hf0.5Zr0.5O2 with (110) faces, 8 layers of cations thick, at its crystal's own lattice, with both faces ended alike. What changes is the ending.", "A free film of a compound in the phase monoclinic (P2₁/c) with (110) faces, 8 layers of cations thick, at its crystal's own lattice, with 1 × (O replaced by 2 Cl) on each face of the cell. What changes is the compound.", "A free film of Hf0.5Zr0.5O2 with faces that come from the fluorite cube's {110}, 8 layers of cations thick, at its crystal's own lattice, with 1 × (O replaced by 2 Cl) on each face of the cell. What changes is the phase and its face."], "method": "Plane-wave PAW DFT in VASP 6.6.1, with static nuclei and a 600 eV cutoff, on a neutral periodic film of Zr8Hf8O30Cl4 with 14 Å of vacuum and a dipole correction. It was cut from the crystal's r²SCAN+rVV10 structure (indexed on a cell of 5.109, 5.208 and 5.269 Å at 90.0°, 99.2° and 90.0°), with a face of 5.269 × 7.295 Å at 96.4°. Hf and Zr fill alternate planes, which cross the film. Energies are on a 2×1 k-mesh that is shifted off Γ. Levels are on a 2×2 one with Γ, which can miss a band's edge, and so are HSE06's energies, as differences from r²SCAN+rVV10's. One-shot HSE06 is HSE06's energy and levels on r²SCAN+rVV10's orbitals, without self-consistency. There is no vibrational energy, substrate or electrode. The learned potential PET-MAD, with an electrostatic term of ours, relaxed 858 arrangements of a face on 1 cut of the crystal, with the inside held, and then 24 whole films. With its steps, r²SCAN+rVV10 relaxed 1 structure. No larger cell was searched, and no other phase unless the film fell into it. Every atom was free, with no symmetry. The other functionals' values are single points on that structure and on its crystal's. By our own marks, a film keeps its phase if at most a twentieth of its middle layers' bonds break, as few are new, and as vectors they lie within 0.42 Å of the crystal's on average. A bond that moves by over 1.2 Å counts as broken.", "known_errors": ["We have no measured energy for this sort of ending.", "The crystals' ionisation energies in HSE06, one-shot or self-consistent, against 9 from photoemission on oxides and GaN: 7% off on average (our mark is 10%), and 3 are too large in size; the changes between them are 71% off (mark 50%), and 24 of 27 go the right way. This missed our marks.", "A search with twice the effort, from another seed, found a lower form, by over 0.02 J/m², in 3 of 34 films with an ending or moved ions that keep their phase. The largest gain was 0.09 J/m², or 8% of their mean surface energy.", "The records give the forms so found, but a film with no such start may have missed as much.", "In PBEsol, Quantum ESPRESSO's energies for each area differ from VASP's by 1.1% on average, in 82 of our bare films.", "On average over the 306 of our bare Hf0.5Zr0.5O2 films that had both, one-shot HSE06 differs from self-consistent HSE06 by 0.2% in the energy for each area, +0.05 eV (+0.6%) in the ionisation energy and +0.13 eV (+2.4%) in the gap."], "thickness_at_the_crystal's_density_nm": 1.45, "r²SCAN+rVV10_phase": "Of the 78 bonds that its middle has as cut, it has broken 0, and it has made 0 new. As vectors they lie 0.07 Å from the crystal's. The coordination there is 6.7. So it keeps its phase.", "energies": {"about": "The film's energy over that of its crystal and the gases, for the area of its two faces, so it's their mean. The cell takes up 4 HCl and gives off 2 H2O, as free molecules at 0 K.", "surface_energy_J_per_m2": {"r²SCAN+rVV10": 0.803, "r²SCAN": 0.662, "PBEsol": 0.6, "LDA": 0.699, "one-shot HSE06": 0.562, "spread_as_percent_of_the_main_value": 30}, "the_compound's_usual_phase": "monoclinic (P2₁/c)", "the_film's_energy_over_that_phase's_crystal_and_the_gases_meV_per_cation": {"r²SCAN+rVV10": 239.7, "r²SCAN": 197.6, "PBEsol": 179.1, "LDA": 208.7, "one-shot HSE06": 167.6}, "its_own_crystal's_part_of_that_meV_per_cation": {"r²SCAN+rVV10": 0.4, "r²SCAN": 0.3, "PBEsol": 0.1, "LDA": 0.3, "one-shot HSE06": 0.1}, "coverage": "2.62 × (O replaced by 2 Cl) per nm²", "energy_of_the_change_from_the_bare_film_eV": {"for": "each (O replaced by 2 Cl)", "r²SCAN+rVV10": -2.387, "r²SCAN": -2.178, "PBEsol": -2.026, "LDA": -2.241, "one-shot HSE06": -2.101, "methods_agree_on_the_sign": "yes"}}, "r²SCAN+rVV10_stress": {"about": "The film's stress beyond its crystal's, as the mean of its two faces. It's positive where a face would shrink, and x is along the cell's first axis.", "surface_stress_N_per_m": {"xx": -1.2, "yy": 0.21, "xy": -0.12}}, "levels_eV": {"the_top's_vacuum_over_the_bottom's": {"r²SCAN+rVV10": -0.14, "r²SCAN": -0.14, "PBEsol": -0.13, "LDA": -0.12}, "about_the_edges": "Against the vacuum beside each face. The film's own edges are its last filled and first empty levels, wherever in the film they lie. The crystal's edges are those of the bulk, placed by the mean potential at the middle layers' cations, so they leave out surface states and confinement.", "the_film's_own_edges": {"r²SCAN+rVV10": {"top": {"ionisation_energy": 8.29, "electron_affinity": 4.45}, "bottom": {"ionisation_energy": 8.43, "electron_affinity": 4.59}, "gap": 3.84}, "one-shot HSE06": {"top": {"ionisation_energy": 8.97, "electron_affinity": 3.97}, "bottom": {"ionisation_energy": 9.11, "electron_affinity": 4.12}, "gap": 4.99}}, "the_crystal's_edges": {"r²SCAN+rVV10": {"top": {"ionisation_energy": 8.76, "electron_affinity": 4.43}, "bottom": {"ionisation_energy": 8.9, "electron_affinity": 4.58}, "gap": 4.32}, "one-shot HSE06": {"top": {"ionisation_energy": 9.49, "electron_affinity": 3.98}, "bottom": {"ionisation_energy": 9.63, "electron_affinity": 4.13}, "gap": 5.5}}, "change_in_the_crystal's_ionisation_energy_from_the_bare_film_as_the_faces'_mean": {"r²SCAN+rVV10": 2.7, "one-shot HSE06": 2.7, "methods_agree_on_the_sign": "yes"}}, "r²SCAN+rVV10_structure": {"about": "Coordinations are Hoppe's effective ones, with their weighted bond lengths. An anion's charge is Bader's, with its hydrogens'. A face's anions are those down to 1.2 Å under its outer layer of cations.", "space_group_within_0.05_A": "P1", "its_cut_leaves_two_like_faces": true, "the_crystal": {"coordination": 6.7, "bond_A": 2.134, "bader_charge_e": 2.66, "anions": ["4 O on 3 cations at 2.09 Å, -1.31 e", "4 O on 4 cations at 2.20 Å, -1.36 e"]}, "layers_of_cations_from_the_top": {"coordination": [5.8, 6.7, 6.7, 6.7, 6.7, 6.7, 6.7, 5.9], "bond_A": [2.161, 2.157, 2.129, 2.133, 2.133, 2.129, 2.153, 2.163], "bader_charge_e": [2.59, 2.65, 2.66, 2.66, 2.66, 2.66, 2.65, 2.59]}, "spacings_between_them_A": [1.447, 2.148, 1.5, 2.124, 1.5, 2.151, 1.448], "their_changes_from_the_crystal's_percent": [-4.3, 1.8, -0.8, 0.6, -0.8, 1.9, -4.3], "each_face's_anions_and_any_foreign_ones_inside": {"top": ["1 Cl on 1 cation at 2.36 Å, -0.65 e", "1 Cl on 2 cations at 2.62 Å, -0.69 e", "4 O on 3 cations at 2.09 Å, -1.29 e"], "bottom": ["1 Cl on 1 cation at 2.38 Å, -0.65 e", "1 Cl on 2 cations at 2.61 Å, -0.68 e", "4 O on 3 cations at 2.09 Å, -1.29 e"]}, "cell_A": [[5.269, 0.0, 0.0], [-0.817, 7.249, 0.0], [0.0, 0.0, 31.2]], "fractional_positions": {"Cl": "0.0901 0.2089 0.7756; 0.5501 0.9137 0.7277; 0.4986 0.8813 0.2747; 0.9474 0.5899 0.2244", "O": "0.3579 0.5151 0.7074; 0.8807 0.5289 0.7063; 0.0538 0.0064 0.6856; 0.7359 0.2405 0.6663; 0.2575 0.3234 0.6436; 0.4000 0.7442 0.6411; 0.8949 0.7238 0.6392; 0.4738 0.0327 0.5944; 0.9700 0.0421 0.5935; 0.6176 0.4342 0.5908; 0.1356 0.5281 0.5694; 0.8282 0.7635 0.5483; 0.3401 0.8533 0.5283; 0.9825 0.2416 0.5248; 0.4844 0.2486 0.5223; 0.5502 0.5487 0.4791; 0.0523 0.5572 0.4763; 0.6999 0.9465 0.4743; 0.2118 0.0395 0.4536; 0.9060 0.2756 0.4321; 0.4239 0.3643 0.4117; 0.0650 0.7570 0.4077; 0.5609 0.7645 0.4074; 0.1399 0.0746 0.3624; 0.6338 0.0503 0.3603; 0.7811 0.4788 0.3582; 0.3014 0.5615 0.3356; 0.9925 0.7977 0.3152; 0.1549 0.2683 0.2950; 0.6793 0.2822 0.2944", "Hf": "0.0734 0.2931 0.7026; 0.6050 0.4943 0.6569; 0.1668 0.7996 0.5859; 0.7008 0.0150 0.5377; 0.2486 0.3142 0.4694; 0.7768 0.5270 0.4215; 0.3176 0.8254 0.3551; 0.8842 0.0591 0.3088", "Zr": "0.1515 0.7397 0.6939; 0.7162 0.9752 0.6468; 0.2568 0.2743 0.5801; 0.7859 0.4876 0.5322; 0.3328 0.7862 0.4644; 0.8672 0.0020 0.4162; 0.4309 0.3073 0.3446; 0.9638 0.5073 0.2981"}}, "run_times": ["a crystal's r²SCAN+rVV10 relaxation in VASP, with steps from PET-MAD, 2 runs (12 atoms): 255 to 263 s each on 16 vCPUs (AMD EPYC).", "a search of the faces with the learned potential PET-MAD, 5 runs (48 to 50 atoms): 246 to 356 s each on 16 vCPUs (AMD EPYC, Intel Xeon).", "a film's r²SCAN+rVV10 relaxation in VASP, with steps from PET-MAD, 2 runs (48 to 50 atoms): 281 to 531 s each on 16 vCPUs (AMD EPYC, Intel Xeon).", "relaxations with the learned potential PET-MAD, 2 runs (48 to 50 atoms): 29 to 37 s each on 8 vCPUs (AMD EPYC).", "a film's single points in VASP, in r²SCAN+rVV10, r²SCAN, PBEsol and the LDA, with Bader's charges by critic2, 2 runs (48 to 50 atoms): 703 to 765 s each on 16 vCPUs (AMD EPYC).", "a film's one-shot HSE06 single point in VASP, after one in r²SCAN+rVV10, 2 runs (48 to 50 atoms): 796 to 810 s each on 16 vCPUs (AMD EPYC, Intel Xeon).", "a crystal's single points in VASP, in r²SCAN+rVV10, r²SCAN, PBEsol and the LDA, with Bader's charges by critic2 (12 atoms): 167 s on 8 vCPUs (AMD EPYC).", "a crystal's one-shot HSE06 single point in VASP, after one in r²SCAN+rVV10, 3 runs (12 atoms): 180 to 282 s each on 8 vCPUs (AMD EPYC).", "a crystal's single points in VASP, in r²SCAN+rVV10, r²SCAN, PBEsol and the LDA, with Bader's charges by critic2, 2 runs (12 atoms): 261 to 322 s each on 16 vCPUs (AMD EPYC).", "a film's HSE06 single point in VASP, after one in r²SCAN+rVV10 (48 atoms): 5,384 s on 32 vCPUs (AMD EPYC).", "a crystal's HSE06 single point in VASP, after one in r²SCAN+rVV10 (12 atoms): 856 s on 32 vCPUs (AMD EPYC).", "a molecule's r²SCAN+rVV10 relaxation in VASP, and its single points in the other functionals, 2 runs (2 to 3 atoms): 239 to 457 s each on 16 vCPUs (AMD EPYC)."]}